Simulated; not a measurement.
{"property": "hyperfine couplings of a paramagnetic defect, as ESR and ENDOR would see them", "host": "β-Ga₂O₃", "formula": "Ga2O3", "defect": "Fe on a site of Ga next to an interstitial Li", "symbol": "Fe_Ga–Li_i", "charge": 1, "spin_S": "5/2", "lies_on": "site 2 of Ga's 2 kinds (6 O at a mean 2.00 Å in the crystal)", "method": "Every coupling is calculated by DFT, and not measured, in the plane-wave PAW program VASP 6.6.1 (a patched build), with the tensors as in Szász, Hornos, Marsman and Gali (Phys. Rev. B 88, 075202). Each is under its method's name: the screened hybrid HSE06; DD-PBE0, an unscreened hybrid with a share of 1/ε∞ = 0.265 of exact exchange (with ε∞ from r²SCAN in our DFT code); the meta-GGA r²SCAN; or the GGA PBEsol. With less exact exchange a trapped carrier tends to spread further. The cell has 170 sites, on r²SCAN's lattice from our DFT code, with the Γ point alone, a cutoff of 435 eV and the PAW files Fe_pv, Ga_d_GW, Li_sv_GW and O. The starting structure and the spin came from an earlier search over sites, shapes and spins, in r²SCAN and HSE06 in our DFT code. HSE06 relaxed it at that spin, aiming at forces under 0.05 eV/Å. Each method was then made self-consistent at that one structure and spin, from HSE06's orbitals. The contact term includes VASP's perturbative term for the core's polarisation at Fe and O, which VASP finds with a GGA's potential in every method. It leaves out the frozen core's polarisation at Ga. No zero-field splitting is given, since this method can't give one for spins on heavier atoms or on separate anions. The calculation is scalar-relativistic, with no spin–orbit coupling, and so has no g shift and no orbital term. It has no vibrations either. Nuclear spins, moments and abundances are from EasySpin's table, after Stone (IAEA INDC(NDS)-0658 and 0650).", "lab_check": "For transition-metal guests' own nuclei, the method missed its check against 28 measured couplings: HSE06's median error in a coupling's size was 39%, with 8 within 30%. DD-PBE0's was 39%, r²SCAN's 51% and PBEsol's 48%. Even the 16 d³ and d⁵ ions of V to Fe, which have little orbital moment, were all too small in size in HSE06, by 30 to 57%. The 5 d⁷ and d⁸ ions of Co, Ni and Cu, whose orbital term is left out, were all too large, by 15 to 216%. For nuclei other than transition-metal guests' own, the method passed its check against 73 measured couplings of 45 centres: HSE06's median error in a coupling's size was 7%, with 65 within 30%. DD-PBE0's was 7%, r²SCAN's 10% and PBEsol's 19%. HSE06's median error in 16 measured quadrupole couplings' sizes was 8%, and 58 of 71 centres had the point group of their source's model. Signs weren't checked, and many of the measured values were read from abstracts or from others' tables. Another 8 measured centres have no finished calculation.", "known_error": "In tests in HSE06 on a few centres, the largest coupling of the atom with the most spin changed by up to 7% in a cell twice as large (5 centres, in SiC, AlN, Si₃N₄ and HfO₂), by up to 3% with a higher cutoff and finer grids (9 centres), and by under 1% when relaxed further (10). In the first two of those tests, weaker couplings changed by up to 11% and 6%. All of those were at the Γ point. For five more centres in smaller cells of InGaZnO₄, In₂O₃ and ZnO, three of them at a mean-value point, the higher cutoff and finer grids changed none by over 4%. In narrower gaps the spin reaches further, and the errors are larger: for Se⁺ in Si, in PBEsol, 512 sites on a mesh changed the nearest Si's coupling by about 20%, and a weaker one by over a factor of two. Each PAW file was tested on a few small radicals or free ions, against all-electron X2C in PySCF in the same functional, with the coupling's operator by our own code. Each isotope below has VASP's error in a for the worst test with s-like spin, and for the worst with pure p or d spin, whose a comes from polarisation alone, where there was such a test. Those errors are percentages of the all-electron HSE06 value, and a positive one lies on the side away from zero. With p or d spin, much of r²SCAN's and PBEsol's difference from HSE06 in a is this error in the core's treatment, so b and the atoms' spins compare the functionals more fairly. The field gradients weren't tested in that way. Quadrupole couplings of B, Zn, Ga, Ge and In may be somewhat off. Searching 61 defects again, with three times the random moves, found a lower state at 7 of their 183 stable charges (4%).", "definitions": "Couplings are for H = S·A·I, with the state's whole spin S, and include the sign of the isotope's magnetic moment. The isotropic part a is the contact term. The axial part b is half of the dipolar principal value of largest size, so an axial tensor has a + 2b along its axis and a − b across it. At g = 2, 28.0 MHz splits a line by 1 mT. Vzz is the electric field gradient's principal value of largest size, and η is |Vxx − Vyy|/|Vzz|. In the methods other than HSE06, b and Vzz are from the principal values whose axes lie nearest to HSE06's. An atom's spin is the net spin, in electrons, of all the space that is nearer to it than to any other atom, so a vacancy's is shared among its neighbours. The parts by angular momentum are those within its PAW sphere, which misses much of a diffuse orbital and can take in some of a neighbour's. Places are in Å from the defect's middle. They and the axes are in the Cartesian frame of the primitive cell below. A small v is a vacancy.", "notes": ["Spin lies in the d shell of Fe. Except in high-spin d⁵ and octahedral d³, the missing orbital term can change its couplings by up to a factor of three, or even their sign.", "The quadrupole coupling of Li may be somewhat too large. "], "structure_in_HSE06": {"in_words": "One Li lies between the sites, with 4 O at 1.74 to 2.23 Å and 3 Ga at 2.31 to 2.60 Å. One Fe lies on a 6-fold site of Ga, with 6 O at 1.94 to 2.15 Å. Those two atoms are 3.68 Å apart.", "atoms_as_element_x_y_z_spin": ["Li 0.67 1.53 -0.76 0.01", "Fe -0.67 -1.53 0.76 4.32", "O 2.25 1.51 -1.50 0.00", "O -0.39 2.97 -0.38 0.00", "O -0.37 0.07 -0.40 0.11", "O -0.32 -3.06 -0.37 0.15", "O -2.60 -1.52 0.46 0.11", "O 1.24 -1.50 1.49 0.09", "O -0.82 -3.06 2.22 0.08", "O -0.84 0.03 2.23 0.06", "O 1.24 1.52 1.40 0.00", "Ga -0.85 1.52 0.97 0.00", "Ga 2.79 1.51 0.31 0.00", "Ga -0.88 3.06 -2.18 0.00", "Ga -0.88 -0.04 -2.19 0.00"]}, "spin_on_all_atoms_by_element": {"HSE06": {"Fe": 4.32, "Ga": 0.03, "Li": 0.01, "O": 0.64}, "DD-PBE0": {"Fe": 4.33, "Ga": 0.03, "Li": 0.01, "O": 0.63}, "r²SCAN": {"Fe": 4.21, "Ga": 0.04, "Li": 0.01, "O": 0.75}, "PBEsol": {"Fe": 4.06, "Ga": 0.06, "Li": 0.01, "O": 0.87}}, "isotopes": {"⁵⁷Fe": {"I": "1/2", "γ/2π_MHz/T": 1.379, "natural_abundance_percent": 2.119, "tests_on_radicals": {"with pure d spin": {"all_electron_a_in_HSE06_MHz": -40.0, "VASP's_error_percent": {"HSE06": -3, "r²SCAN": 23, "PBEsol": 2}}}}, "⁷Li": {"I": "3/2", "γ/2π_MHz/T": 16.548, "Q_barn": -0.04, "natural_abundance_percent": 92.41, "tests_on_radicals": {"with s-like spin": {"all_electron_a_in_HSE06_MHz": 385, "VASP's_error_percent": {"HSE06": -5, "r²SCAN": -7, "PBEsol": -4}}}}, "¹⁷O": {"I": "5/2", "γ/2π_MHz/T": -5.774, "Q_barn": -0.0256, "natural_abundance_percent": 0.038, "tests_on_radicals": {"with s-like spin": {"all_electron_a_in_HSE06_MHz": -275, "VASP's_error_percent": {"HSE06": 3, "r²SCAN": 15, "PBEsol": 6}}, "with pure p spin": {"all_electron_a_in_HSE06_MHz": -58.8, "VASP's_error_percent": {"HSE06": 5, "r²SCAN": 69, "PBEsol": 19}}, "VASP's_error_in_b_in_HSE06_percent": 2}}, "⁶⁹Ga": {"I": "3/2", "γ/2π_MHz/T": 10.248, "Q_barn": 0.171, "natural_abundance_percent": 60.108, "tests_on_radicals": {"with s-like spin": {"all_electron_a_in_HSE06_MHz": 1783, "VASP's_error_percent": {"HSE06": -1, "r²SCAN": -3, "PBEsol": 0}}, "with pure p spin": {"all_electron_a_in_HSE06_MHz": -310, "VASP's_error_percent": {"HSE06": 22, "r²SCAN": 31, "PBEsol": 5}}, "VASP's_error_in_b_in_HSE06_percent": -2}}}, "about_the_shells": "No symmetry was imposed on the runs. The approximate point group has those of the crystal's operations that keep the nearby atoms within 0.07 Å (0.2 Å in a flexible network, if its bonds match), and the main spins and their couplings within 15%, in HSE06 or on a mesh if one was run. Spins and tensors are averaged over it, since the supercell and its k-point often have less symmetry than the defect. Where they split like nuclei by more than that, the group found is too low. A shell is the nuclei of one element that lie about as far from the defect's middle and whose principal values match within about 5% of the largest, by symmetry or by chance. Its values are their mean, and its place, neighbours and axis are those of one of them. Only the defect's own atoms, those with the most spin and the most strongly coupled are given, and none that lies nearly as close to the defect's image in the next cell. The values are for one frozen structure, whose spin can be gathered on fewer atoms than ESR finds. A real centre that hops or tunnels between like distortions shows their average, and one on another of the host's sites may differ.", "approximate_point_group": "C1", "shells": [{"nucleus": "⁵⁷Fe", "count": 1, "role": "the defect's own and the one with the most spin in HSE06", "place_Å": "-0.67 -1.53 0.76", "neighbours": "6 O at 1.94 to 2.15 Å", "spin_on_each_atom": {"HSE06": 4.317, "DD-PBE0": 4.33, "r²SCAN": 4.206, "PBEsol": 4.064}, "spin_in_its_sphere_in_HSE06": {"s": 0.013, "p": 0.02, "d": 4.245}, "isotropic_a_MHz": {"HSE06": -20.8, "DD-PBE0": -21.1, "r²SCAN": -16.6, "PBEsol": -16.3}, "core's_part_of_a_in_HSE06_MHz": -30.1, "axial_b_MHz": {"HSE06": 0.09, "DD-PBE0": 0.09, "r²SCAN": 0.13, "PBEsol": 0.18}, "principal_values_in_HSE06_MHz": [-20.9, -20.9, -20.6], "axis_of_b_in_HSE06": "-0.16 0.98 -0.07"}, {"nucleus": "⁷Li", "count": 1, "role": "the defect's own", "place_Å": "0.67 1.53 -0.76", "from_the_nearest_atom_with_the_most_spin_Å": 3.68, "neighbours": "4 O at 1.74 to 2.23 Å and 3 Ga at 2.31 to 2.60 Å", "spin_on_each_atom": {"HSE06": 0.006, "DD-PBE0": 0.006, "r²SCAN": 0.007, "PBEsol": 0.009}, "spin_in_its_sphere_in_HSE06": {"p": 0.001}, "isotropic_a_MHz": {"HSE06": 0.89, "DD-PBE0": 0.88, "PBEsol": 1.14}, "axial_b_MHz": {"HSE06": 0.67, "DD-PBE0": 0.67, "r²SCAN": 0.68, "PBEsol": 0.68}, "principal_values_in_HSE06_MHz": [2.24, 0.26, 0.18], "axis_of_b_in_HSE06": "0.41 0.83 -0.36", "quadrupole_coupling_eQVzz/h_MHz": {"HSE06": -0.42, "DD-PBE0": -0.42, "r²SCAN": -0.42, "PBEsol": -0.4}, "η_in_HSE06": 0.1}, {"nucleus": "¹⁷O", "count": 1, "place_Å": "-2.60 -1.52 0.46", "from_the_nearest_atom_with_the_most_spin_Å": 1.95, "neighbours": "2 Ga at 1.84 Å and 1 Fe at 1.95 Å", "spin_on_each_atom": {"HSE06": 0.114, "DD-PBE0": 0.112, "r²SCAN": 0.132, "PBEsol": 0.153}, "spin_in_its_sphere_in_HSE06": {"s": 0.009, "p": 0.087}, "isotropic_a_MHz": {"HSE06": -15.8, "DD-PBE0": -15.8, "r²SCAN": -18.2, "PBEsol": -16.8}, "core's_part_of_a_in_HSE06_MHz": 2.83, "axial_b_MHz": {"HSE06": -1.89, "DD-PBE0": -1.9, "r²SCAN": -1.76, "PBEsol": -1.38}, "principal_values_in_HSE06_MHz": [-19.6, -15.4, -12.4], "quadrupole_coupling_eQVzz/h_MHz": {"HSE06": 5.91, "DD-PBE0": 5.92, "r²SCAN": 5.62, "PBEsol": 5.42}, "η_in_HSE06": 0.14}, {"nucleus": "¹⁷O", "count": 1, "place_Å": "-0.32 -3.06 -0.37", "from_the_nearest_atom_with_the_most_spin_Å": 1.94, "neighbours": "2 Ga at 1.83 to 1.96 Å and 1 Fe at 1.94 Å", "spin_on_each_atom": {"HSE06": 0.147, "DD-PBE0": 0.144, "r²SCAN": 0.167, "PBEsol": 0.191}, "spin_in_its_sphere_in_HSE06": {"s": 0.008, "p": 0.116}, "isotropic_a_MHz": {"HSE06": -13.7, "DD-PBE0": -13.7, "r²SCAN": -16.1, "PBEsol": -13.5}, "core's_part_of_a_in_HSE06_MHz": 3.91, "axial_b_MHz": {"HSE06": -2.59, "DD-PBE0": -2.6, "r²SCAN": -2.56, "PBEsol": -2.14}, "principal_values_in_HSE06_MHz": [-18.8, -12.5, -9.59], "axis_of_b_in_HSE06": "-0.30 0.80 0.52", "quadrupole_coupling_eQVzz/h_MHz": {"HSE06": 4.41, "DD-PBE0": 4.41, "r²SCAN": 4.14, "PBEsol": 3.96}, "η_in_HSE06": 0.64}, {"nucleus": "¹⁷O", "count": 1, "place_Å": "-0.37 0.07 -0.40", "from_the_nearest_atom_with_the_most_spin_Å": 2.0, "neighbours": "1 Li at 1.83 Å, 2 Ga at 1.87 to 2.04 Å and 1 Fe at 2.00 Å", "spin_on_each_atom": {"HSE06": 0.108, "DD-PBE0": 0.106, "r²SCAN": 0.124, "PBEsol": 0.141}, "spin_in_its_sphere_in_HSE06": {"s": 0.008, "p": 0.086}, "isotropic_a_MHz": {"HSE06": -12.7, "DD-PBE0": -12.7, "r²SCAN": -14.8, "PBEsol": -12.8}, "core's_part_of_a_in_HSE06_MHz": 2.87, "axial_b_MHz": {"HSE06": -2.39, "DD-PBE0": -2.39, "r²SCAN": -2.42, "PBEsol": -2.09}, "principal_values_in_HSE06_MHz": [-17.5, -11.2, -9.47], "axis_of_b_in_HSE06": "0.15 0.84 -0.52", "quadrupole_coupling_eQVzz/h_MHz": {"HSE06": 4.36, "DD-PBE0": 4.35, "r²SCAN": 4.16, "PBEsol": 4.06}, "η_in_HSE06": 0.84}, {"nucleus": "¹⁷O", "count": 1, "place_Å": "1.24 -1.50 1.49", "from_the_nearest_atom_with_the_most_spin_Å": 2.05, "neighbours": "3 Ga at 1.86 to 2.11 Å and 1 Fe at 2.05 Å", "spin_on_each_atom": {"HSE06": 0.089, "DD-PBE0": 0.087, "r²SCAN": 0.098, "PBEsol": 0.106}, "spin_in_its_sphere_in_HSE06": {"s": 0.006, "p": 0.07}, "isotropic_a_MHz": {"HSE06": -10.1, "DD-PBE0": -10.1, "r²SCAN": -11.6, "PBEsol": -10.1}, "core's_part_of_a_in_HSE06_MHz": 2.35, "axial_b_MHz": {"HSE06": -2.89, "DD-PBE0": -2.87, "r²SCAN": -3.03, "PBEsol": -2.91}, "principal_values_in_HSE06_MHz": [-15.9, -7.34, -7.06], "axis_of_b_in_HSE06": "0.91 0.01 0.41", "quadrupole_coupling_eQVzz/h_MHz": {"HSE06": -2.67, "DD-PBE0": -2.67, "r²SCAN": -2.6, "PBEsol": -2.65}, "η_in_HSE06": 0.28}, {"nucleus": "¹⁷O", "count": 1, "place_Å": "-0.82 -3.06 2.22", "from_the_nearest_atom_with_the_most_spin_Å": 2.11, "neighbours": "3 Ga at 1.87 to 2.08 Å and 1 Fe at 2.11 Å", "spin_on_each_atom": {"HSE06": 0.078, "DD-PBE0": 0.077, "r²SCAN": 0.087, "PBEsol": 0.096}, "spin_in_its_sphere_in_HSE06": {"s": 0.006, "p": 0.062}, "isotropic_a_MHz": {"HSE06": -9.87, "DD-PBE0": -9.86, "r²SCAN": -11.3, "PBEsol": -10.2}, "core's_part_of_a_in_HSE06_MHz": 2.05, "axial_b_MHz": {"HSE06": -2.82, "DD-PBE0": -2.8, "r²SCAN": -2.98, "PBEsol": -2.88}, "principal_values_in_HSE06_MHz": [-15.5, -7.11, -7.0], "axis_of_b_in_HSE06": "0.00 0.77 -0.64", "quadrupole_coupling_eQVzz/h_MHz": {"HSE06": -2.54, "DD-PBE0": -2.53, "r²SCAN": -2.44, "PBEsol": -2.49}, "η_in_HSE06": 0.32}, {"nucleus": "⁶⁹Ga", "count": 1, "place_Å": "-0.78 -3.08 -2.15", "from_the_nearest_atom_with_the_most_spin_Å": 3.3, "neighbours": "4 O at 1.83 to 1.86 Å", "spin_on_each_atom": {"HSE06": 0.006, "DD-PBE0": 0.006, "r²SCAN": 0.007, "PBEsol": 0.01}, "spin_in_its_sphere_in_HSE06": {"s": 0.002, "p": 0.003, "d": 0.002}, "isotropic_a_MHz": {"HSE06": 5.27, "DD-PBE0": 5.16, "r²SCAN": 6.68, "PBEsol": 9.39}, "axial_b_MHz": {"HSE06": 0.8, "DD-PBE0": 0.79, "r²SCAN": 0.85, "PBEsol": 0.99}, "principal_values_in_HSE06_MHz": [6.88, 4.77, 4.17], "axis_of_b_in_HSE06": "0.24 0.08 0.97", "quadrupole_coupling_eQVzz/h_MHz": {"HSE06": 13.3, "DD-PBE0": 13.3, "r²SCAN": 12.9, "PBEsol": 13.0}, "η_in_HSE06": 0.71}], "agreement_between_methods": {"about": "Each is against HSE06. The overlap is 1 − Σ|s − s′|/Σ(|s| + |s′|) over all atoms, and is 1 where their spins are the same. The counts and the mean are over the shells above that have a principal value of 5 MHz or more in HSE06, and the mean is of the changes' sizes, in the principal value whose axis lies nearest to that of HSE06's largest. DD-PBE0 has nearly HSE06's share of exact exchange in this host, so their agreement is little test.", "DD-PBE0": {"overlap_of_the_atoms'_spins": 1.0, "shells_with_the_same_sign_of_a": "7 of 7", "same_strongest_shell": true, "mean_change_in_the_largest_principal_value_percent": 1}, "r²SCAN": {"overlap_of_the_atoms'_spins": 0.98, "shells_with_the_same_sign_of_a": "7 of 7", "same_strongest_shell": false, "mean_change_in_the_largest_principal_value_percent": 14}, "PBEsol": {"overlap_of_the_atoms'_spins": 0.95, "shells_with_the_same_sign_of_a": "7 of 7", "same_strongest_shell": false, "mean_change_in_the_largest_principal_value_percent": 14}}, "host_crystal": {"space_group": "C2/m", "primitive_cell_Å": ["0.0000 3.0398 0.0000", "-1.3888 0.0000 5.6410", "6.1283 -1.5199 0.0022"], "supercell_matrix": [[-2, -2, -1], [-4, 1, 0], [1, -1, -2]], "nearest_image_Å": 12.6}, "run_times": ["a rough start in PBEsol or PBEsol+U, an HSE06 relaxation, and the couplings in HSE06 and then in the three other methods, in VASP (171 atoms): 6,064 s on 32 vCPUs (AMD EPYC)."]}